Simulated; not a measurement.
{"formula": "TlSc3(BO3)4", "space_group": "R32", "property": "phonon spectrum", "method": {"name": "harmonic phonons by finite displacements in r²SCAN", "program": "The DFT code for the forces and phonopy 4.13 for the interpolation, with our own scripts for the force constants and sums", "known_error": "In our tests of r²SCAN on insulators without moments, the highest optical frequency at Γ, without any longitudinal shift, was typically 1.3% from the measured one (91 crystals) and the entropy at 298 K 1.2% (62), with nine in ten within about 6 and 4%, but one soft polar mode was 30% too low."}, "notes": ["The force constants are from frozen waves at 4 distinct wavevectors, on a superlattice that is at least 12 Å across.", "The LO–TO splitting is from Born charges and ε∞ found by perturbation theory with r²SCAN.", "The optical frequencies at Γ are without the shift of the longitudinal modes.", "The sums over the modes are given whether or not the crystal survives to each temperature, and leave out anharmonicity and thermal expansion.", "An instability between the calculated wavevectors could be missed, as could a weak one to a uniform strain.", "The Debye temperature is that of a Debye spectrum with the same mean frequency, and can lie far from the usual one, which rests on the sound waves.", "The dispersion's lines are in the reciprocal axes of the conventional cell, and run from Γ up to the wave that doubles the primitive cell. A point with * is interpolated, which is least sure for the lowest branches, and can make a real mode imaginary. At ζ = 0 the longitudinal modes have their shift for that direction.", "Wavevectors q are in the reciprocal axes of the conventional cell. After ≡ comes the shortest equivalent one.", "The vibrations are calculated without spin–orbit coupling, which can shift them with such heavy atoms.", "The remaining notes are on the crystal's structure and ground state.", "The gap in r²SCAN is typically 20 to 30% too narrow, by our tests."], "structure": {"cell": {"a": 9.768, "c": 7.836}, "sites": [["Tl", "3a", 0, 0, 0], ["Sc", "9d", 0.546, 0, 0], ["B", "3b", 0, 0, 0.5], ["B", "9e", 0.4571, 0, 0.5], ["O", "9e", 0.5962, 0, 0.5], ["O", "9e", 0.8597, 0, 0.5], ["O", "18f", 0.0162, 0.2069, 0.1745]], "relaxed_in": "r²SCAN", "starting_structure": "a calculated one from the Alexandria database"}, "values": {"has_imaginary_modes": false, "highest_frequency_cm-1": 1407, "optical_frequencies_at_gamma_cm-1": [75, 87, 87, 142, 142, 154, 172, 174, 188, 188, 196, 196, 205, 225, 231, 231, 251, 273, 273, 297, 297, 316, 332, 332, 351, 384, 384, 389, 397, 397, 439, 439, 456, 567, 567, 583, 627, 637, 637, 663, 663, 686, 721, 721, 732, 960, 962, 962, 996, 1215, 1215, 1218, 1260, 1260, 1294, 1294, 1312], "highest_longitudinal_frequency_at_gamma_cm-1": 1388, "frequencies_at_zone_boundary_cm-1": {"q = (1/2, 0, 1/2)": [60, 61, 94, 111, 115, 127, 133, 154, 173, 176, 183, 189, 200, 208, 209, 218, 227, 241, 252, 253, 272, 294, 300, 303, 319, 341, 348, 366, 380, 383, 387, 392, 404, 432, 452, 457, 563, 577, 578, 629, 634, 637, 652, 664, 712, 715, 723, 743, 960, 963, 965, 996, 1207, 1223, 1243, 1258, 1281, 1287, 1320, 1350], "q = (0, 1/2, 1) ≡ (1/2, 1/2, 0)": [63, 68, 78, 96, 105, 137, 151, 165, 169, 173, 188, 202, 210, 214, 225, 236, 237, 252, 261, 264, 296, 306, 312, 315, 333, 344, 353, 366, 376, 380, 384, 385, 386, 407, 441, 471, 565, 571, 581, 622, 630, 639, 646, 657, 692, 717, 727, 741, 962, 965, 965, 997, 1195, 1220, 1246, 1263, 1271, 1291, 1317, 1407], "q = (0, 0, 3/2) ≡ (0, 1, 1/2)": [74, 83, 83, 130, 130, 148, 155, 155, 159, 159, 202, 202, 205, 211, 245, 245, 247, 269, 269, 277, 277, 292, 317, 341, 343, 356, 356, 358, 371, 371, 384, 384, 404, 443, 443, 468, 570, 570, 572, 620, 620, 632, 641, 641, 703, 703, 722, 741, 961, 968, 968, 1000, 1200, 1200, 1256, 1256, 1266, 1288, 1373, 1373]}, "dispersion_cm-1": {"(ζ, 0, 0)": {"ζ = 0": [0, 0, 0, 75, 87, 92, 142, 142, 154, 172, 174, 188, 189, 196, 205, 211, 225, 231, 231, 251, 273, 274, 297, 301, 316, 332, 347, 351, 384, 389, 396, 397, 429, 439, 456, 492, 567, 567, 583, 627, 637, 637, 663, 671, 686, 721, 721, 732, 960, 962, 962, 996, 1215, 1218, 1240, 1260, 1294, 1294, 1312, 1388], "ζ = 3/4*": [64, 72, 78, 89, 109, 141, 147, 158, 167, 184, 199, 207, 212, 220, 225, 231, 242, 253, 263, 266, 269, 302, 309, 318, 328, 339, 353, 363, 368, 378, 384, 391, 395, 407, 453, 477, 561, 570, 579, 621, 631, 637, 647, 658, 692, 717, 722, 747, 960, 964, 967, 997, 1194, 1215, 1252, 1262, 1271, 1291, 1321, 1401], "ζ = 3/2": [63, 68, 78, 96, 105, 137, 151, 165, 169, 173, 188, 202, 210, 214, 225, 236, 237, 252, 261, 264, 296, 306, 312, 315, 333, 344, 353, 366, 376, 380, 384, 385, 386, 407, 441, 471, 565, 571, 581, 622, 630, 639, 646, 657, 692, 717, 727, 741, 962, 965, 965, 997, 1195, 1220, 1246, 1263, 1271, 1291, 1317, 1407]}, "(ζ, ζ, 0)": {"ζ = 0": [0, 0, 0, 75, 87, 92, 142, 142, 154, 172, 174, 188, 189, 196, 205, 211, 225, 231, 231, 251, 273, 274, 297, 301, 316, 332, 347, 351, 384, 389, 396, 397, 429, 439, 456, 492, 567, 567, 583, 627, 637, 637, 663, 671, 686, 721, 721, 732, 960, 962, 962, 996, 1215, 1218, 1240, 1260, 1294, 1294, 1312, 1388], "ζ = 1/3*": [51, 65, 80, 91, 113, 132, 150, 165, 167, 180, 184, 195, 202, 211, 222, 225, 237, 248, 256, 265, 271, 290, 306, 308, 326, 340, 356, 356, 367, 383, 389, 392, 408, 426, 439, 476, 566, 570, 582, 626, 630, 635, 651, 661, 690, 718, 725, 739, 961, 962, 967, 997, 1200, 1220, 1246, 1263, 1277, 1291, 1316, 1402], "ζ = 1/2": [63, 68, 78, 96, 105, 137, 151, 165, 169, 173, 188, 202, 210, 214, 225, 236, 237, 252, 261, 264, 296, 306, 312, 315, 333, 344, 353, 366, 376, 380, 384, 385, 386, 407, 441, 471, 565, 571, 581, 622, 630, 639, 646, 657, 692, 717, 727, 741, 962, 965, 965, 997, 1195, 1220, 1246, 1263, 1271, 1291, 1317, 1407]}, "(0, 0, ζ)": {"ζ = 0": [0, 0, 0, 82, 87, 87, 142, 142, 159, 172, 181, 188, 188, 196, 196, 206, 226, 231, 231, 273, 273, 284, 297, 297, 316, 332, 332, 363, 384, 384, 397, 397, 439, 439, 456, 480, 567, 567, 583, 627, 637, 637, 663, 663, 721, 721, 722, 778, 960, 962, 962, 996, 1215, 1215, 1218, 1260, 1260, 1294, 1294, 1312], "ζ = 3/4*": [71, 72, 82, 87, 125, 130, 147, 154, 175, 182, 192, 202, 210, 210, 219, 223, 239, 254, 256, 273, 278, 281, 288, 309, 330, 340, 346, 359, 362, 380, 384, 387, 400, 408, 470, 472, 556, 572, 578, 622, 635, 638, 653, 665, 697, 720, 721, 762, 959, 965, 966, 996, 1190, 1221, 1254, 1260, 1262, 1293, 1304, 1384], "ζ = 3/2": [74, 83, 83, 130, 130, 148, 155, 155, 159, 159, 202, 202, 205, 211, 245, 245, 247, 269, 269, 277, 277, 292, 317, 341, 343, 356, 356, 358, 371, 371, 384, 384, 404, 443, 443, 468, 570, 570, 572, 620, 620, 632, 641, 641, 703, 703, 722, 741, 961, 968, 968, 1000, 1200, 1200, 1256, 1256, 1266, 1288, 1373, 1373]}}, "density_of_states": {"bin_width_cm-1": 100, "percent_of_modes": [6, 15, 17, 16, 6, 5, 9, 6, 0, 7, 0, 1, 9, 3, 0]}, "mean_frequency_cm-1": 519, "mean_frequency_by_element_cm-1": {"Tl": 90, "Sc": 286, "B": 889, "O": 491}, "debye_temperature_of_the_mean_frequency_K": 997, "widest_gap_cm-1": 190, "branch_groups": [{"branches": 36, "range_cm-1": [0, 492], "kinetic_energy_percent": {"O": 60, "Sc": 24}}, {"branches": 3, "range_cm-1": [556, 583], "kinetic_energy_percent": {"O": 87, "B": 10}}, {"branches": 5, "range_cm-1": [618, 671], "kinetic_energy_percent": {"O": 85, "B": 12}}, {"branches": 4, "range_cm-1": [686, 778], "kinetic_energy_percent": {"B": 68, "O": 32}}, {"branches": 3, "range_cm-1": [959, 968], "kinetic_energy_percent": {"O": 98}}, {"branches": 1, "range_cm-1": [996, 1000], "kinetic_energy_percent": {"O": 99}}, {"branches": 8, "range_cm-1": [1190, 1407], "kinetic_energy_percent": {"B": 72, "O": 27}}], "zero_point_energy_meV_per_atom": 96.6, "vibrational_free_energy_meV_per_atom": {"50 K": 96, "100 K": 95, "200 K": 88, "298 K": 75, "600 K": 4, "1000 K": -140}, "vibrational_entropy_J_per_K_mol_atoms": {"50 K": 1.0, "100 K": 3.7, "200 K": 10.0, "298 K": 15.7, "600 K": 28.8, "1000 K": 40.2}, "isochoric_heat_capacity_J_per_K_mol_atoms": {"50 K": 2.1, "100 K": 6.2, "200 K": 12.3, "298 K": 15.9, "600 K": 21.2, "1000 K": 23.4}, "isochoric_specific_heat_at_298_K_J_per_g_K": 0.554, "mean_on_site_force_constant_N_per_m": {"Tl": 134, "Sc": 262, "B": 607, "O": 324}, "rms_displacement_along_one_axis_at_298_K_Å": {"Tl": 0.081, "Sc": 0.068, "B": 0.075, "O": 0.09}, "rms_displacement_along_one_axis_at_0_K_Å": {"Tl": 0.033, "Sc": 0.041, "B": 0.052, "O": 0.058}, "rms_displacement_by_axis_at_298_K_Å": {"Tl": {"c": 0.084, "perpendicular to c": 0.079}, "Sc": {"c": 0.072, "perpendicular to c": 0.066}, "B": {"c": 0.084, "perpendicular to c": 0.069}, "O": {"c": 0.101, "perpendicular to c": 0.084}}}, "ground_state": {"method": "r²SCAN", "program": "dft", "energy_above_hull_meV_per_atom": 21, "magnetic_order": "none"}, "notes_on_the_results": {"notes": ["The zone's boundary is listed only where a wave doubles the cell. The softest mode there has 82% of its kinetic energy on Tl and 13% on O, and moves the atoms mostly perpendicular to c. Tl moves furthest."]}, "run_times": {"this_property": ["r²SCAN single point (20 atoms, 128 k-points): 26 s on 4 vCPUs (Intel Xeon).", "r²SCAN single point, 101 runs: from 11 s (20 atoms, 128 k-points) to 1.7 min (40 atoms, 64 k-points) on 16 vCPUs (Intel Xeon), summing to 58 min.", "r²SCAN DFPT permittivity and Born charges with their ground state (20 atoms, 80 k-points, further k-points of its own for the field's response): 29 s on 16 vCPUs (Intel Xeon).", "phonopy, phonon spectrum and thermal properties from given force constants (20 atoms): 6 s on 4 vCPUs (AMD EPYC).", "phonopy, phonon density of states from given force constants (20 atoms): 3 s on 4 vCPUs (AMD EPYC).", "phonopy, phonon dispersion from given force constants (20 atoms): 2 s on 4 vCPUs (AMD EPYC).", "Together these used 16 vCPU-hours."]}}